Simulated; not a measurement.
{"formula": "Ti4NbBi4", "space_group": "I4/m", "property": "surface energy and work function", "of": {"face": "(1 0 0)", "termination": "Bi, with Ti at 1.12 Å beneath it as cut"}, "method": {"name": "r²SCAN on a slab", "program": "dft", "known_error": "In our r²SCAN tests on four faces of Fe and Ni, work functions were 0.25 to 1.0 eV too low, and Fe's mean surface energy matched measurement; other magnets' are untested."}, "notes": ["The surface stress is rough: in our test on one face of a metal, it went from 0.8 to 1.9 N/m with the mesh and the thickness.", "The moments are sizes, for each element's outermost atoms, however deep those lie. Each is within a sphere whose radius is about 0.4 of its atom's shortest bond, so a change in that bond at the face changes the value by that alone.", "The cut isn't flat, but goes round some atoms.", "The cut breaks 10.2 Ti–Bi (2.91 Å) bonds per nm², for the two new faces together.", "The slab is bare and stoichiometric. A learned potential (PET-OMat) chose its cut and starting positions, from which r²SCAN relaxed it. A reconstruction may have been missed, and no other thickness was tried.", "The values leave out spin–orbit coupling."], "caution": "Some of these results are doubtful; see the notes after them.", "structure": {"cell": {"a": 10.678, "c": 3.69}, "sites": [["Ti", "8h", 0.3189, 0.3899, 0], ["Nb", "2a", 0, 0, 0], ["Bi", "8h", 0.0668, 0.2856, 0]], "relaxed_in": "r²SCAN", "starting_structure": "a calculated one, made by putting other elements into a structure from the Materials Project or the Crystallography Open Database and relaxing it with the learned potential PET-OMat", "slab": {"atoms": 18, "thickness_A": 10.7, "surface_cell": {"a": 3.69, "b": 10.68, "gamma": 90.0}}}, "values": {"surface_energy_J_per_m2": 0.55, "work_function_eV": 4.14, "tensile_surface_stress_averaged_over_directions_N_per_m": 0.6, "outer_atoms_move_out_from_slab_middle_A": {"Bi": -0.01}, "moment_within_spheres_of_topmost_atoms_μB": {"Ti": 0.33}, "their_moment_within_spheres_in_the_crystal_μB": {"Ti": 0.43}}, "ground_state": {"method": "r²SCAN", "program": "dft", "energy_above_hull_meV_per_atom": 0, "magnetic_order": "ferromagnetic", "kind_of_order_is_decided_in_this_method": false}, "notes_on_the_results": {"notes": ["Those differ slightly, which adds to the error of any difference between the runs, and can by itself fail a check.", "The slab was started in the crystal's magnetic order, and no other was tried, but the spins of some Ti atoms near a face turned over.", "The remaining notes are on the crystal's structure and ground state.", "The magnetic order is undecided, since the lowest states are too close to rank with confidence. DFT often gives a metal weak moments that the real one lacks, so this one's may not be real."]}, "run_times": {"this_property": ["The learned potential PET-OMat, first guess at the structure, which DFT may not use (9 atoms): 11 s on 4 vCPUs (Intel Xeon).", "The learned potential PET-OMat, screening and relaxations of candidate slabs, 3 runs (at most 96 atoms): from 25 s (1 face) to 2.9 min (14 faces) on 16 vCPUs, summing to 4.2 min.", "r²SCAN relaxation in a fixed cell (18 atoms, 50 k-points, spin-polarised, cell with vacuum, 6 steps): 3.3 min on 16 vCPUs (AMD EPYC).", "r²SCAN single point, 2 runs (spin-polarised): 5.9 min (18 atoms, 105 k-points, cell with vacuum) and 6.7 min (9 atoms, 945 k-points) on 4 vCPUs (Intel Xeon).", "r²SCAN single point, 4 runs (spin-polarised): from 55 s (9 atoms, 1,200 k-points) to 3.0 min (36 atoms, 60 k-points, cell with vacuum) on 16 vCPUs, summing to 7.4 min.", "r²SCAN relaxation in a fixed cell, 2 runs (spin-polarised, cell with vacuum): 8.3 min (18 atoms, 40 k-points, 4 steps) and 58 min (36 atoms, 30 k-points, 6 steps) on 16 vCPUs (Intel Xeon).", "Together these used 23 vCPU-hours.", "These runs were for 3 cuts of its faces together."]}}